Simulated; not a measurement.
{"formula": "K3SmAs2S8", "space_group": "C2/c", "property": "surface energy and band edges", "of": {"face": "(1 1 -1)", "termination": "half a plane of K, with half a plane of K at 0.10 Å, half a plane of K at 0.20 Å and 3 S at 1.14 Å beneath it as cut"}, "method": {"name": "r²SCAN+rVV10 on a slab, with HSE06 for the band edges that are marked so", "program": "our DFT code", "known_error": "In our tests on ten faces, ionisation energies were on average 0.4 eV off in HSE06 and 0.8 in r²SCAN, and up to 1.1 and 1.7 too low (MgO), and seven faces' affinities 0.3 and 0.4 eV off on average, and up to 0.9 and 1.2; the surface energy is untested."}, "notes": ["The cut isn't flat, but goes round some atoms.", "The cut breaks 15.6 K–S (3.12 to 3.71 Å) bonds per nm², for the two new faces together.", "The band edges leave out the 4f levels of Sm, which may really lie in the gap and set the ionisation energy or the affinity.", "The slab is bare and stoichiometric. A learned potential (PET-OMat) chose its cut and starting positions, from which r²SCAN+rVV10 relaxed it, with its middle held. A reconstruction may have been missed.", "The remaining notes are on the crystal's structure and ground state.", "Sm is calculated as trivalent, with its 4f electrons held in the core, so their moment and levels are left out. Its PAW file is pslibrary's, regenerated with an added f projector that was set by agreement with VASP.", "Sm's empty 4f level may really lie below the conduction band, and narrow the gap.", "The gap in r²SCAN+rVV10 is typically 20 to 30% too narrow, by our tests."], "values": {"surface_energy_J_per_m2": 0.27, "ionisation_energy_eV": 4.52, "electron_affinity_eV": 2.52, "ionisation_energy_hse06_eV": 4.94, "electron_affinity_hse06_eV": 2.18, "gap_at_face_eV": 2.0, "tensile_surface_stress_averaged_over_directions_N_per_m": 0.2, "outer_atoms_move_out_from_slab_middle_A": {"K": -0.27}}, "structure": {"cell": {"a": 10.365, "b": 18.595, "c": 8.753, "beta": 116.46}, "sites": [["K", "4a", 0, 0, 0], ["K", "4e", 0, 0.2362, 0.25], ["K", "4e", 0, 0.4957, 0.25], ["Sm", "4e", 0, 0.7435, 0.25], ["As", "8f", 0.219, 0.3785, 0.1047], ["S", "8f", 0.0118, 0.3576, 0.5161], ["S", "8f", 0.1833, 0.1755, 0.6488], ["S", "8f", 0.2005, 0.1714, 0.0618], ["S", "8f", 0.2456, 0.0085, 0.872]], "relaxed_in": "r²SCAN+rVV10", "starting_structure": "a measured one from the Crystallography Open Database", "slab": {"atoms": 168, "thickness_A": 22.0, "surface_cell": {"a": 10.64, "b": 19.8, "gamma": 102.7}}}, "ground_state": {"method": "r²SCAN+rVV10", "program": "our DFT code", "energy_above_hull_meV_per_atom": 0, "magnetic_order_without_4f_moments": "none"}, "notes_on_the_results": {"notes": ["Another cut of this face gives 0.29 J/m²."]}, "run_times": {"this_property": ["The learned potential PET-OMat, first guess at the structure, which DFT may not use (28 atoms): 10 s on 4 vCPUs (AMD EPYC).", "The learned potential PET-OMat, screening and relaxations of candidate slabs, 4 runs: from 3.7 min (at most 128 atoms, 1 face) to 15 min (at most 128 atoms, 14 faces) on 16 vCPUs (AMD EPYC), summing to 29 min.", "Our DFT code, r²SCAN+rVV10 relaxation in a fixed cell, 8 runs (cell with vacuum): from 42 s (84 atoms, 4 k-points, 6 steps) to 2.9 min (168 atoms, 2 k-points, 6 steps) on 16 vCPUs (AMD EPYC), summing to 12 min.", "Our DFT code, r²SCAN+rVV10 single point, 15 runs: from 12 s (28 atoms, 18 k-points) to 3.0 min (168 atoms, 4 k-points, cell with vacuum) on 16 vCPUs, summing to 15 min.", "Our DFT code, r²SCAN+rVV10 single point with band energies, 5 runs: from 12 s (28 atoms, 20 k-points, bands at 1 k-point) to 5.5 min (168 atoms, 4 k-points, bands at 10 k-points, cell with vacuum) on 16 vCPUs (AMD EPYC), summing to 14 min.", "Our DFT code, r²SCAN+rVV10 single point with band energies (28 atoms, 12 k-points, bands at 1 k-point): 21 s on 4 vCPUs (AMD EPYC).", "Our DFT code, HSE06 single point, 4 runs: from 1.7 min (28 atoms, 12 k-points) to 4.7 h (112 atoms, 2 k-points, cell with vacuum) on 32 vCPUs, summing to 8.2 h.", "Our DFT code, HSE06 single point (56 atoms, 4 k-points, cell with vacuum): 82 min on 16 vCPUs (AMD EPYC).", "Together these used 304 vCPU-hours.", "These runs were for 4 cuts of its faces together."]}}